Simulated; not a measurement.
{"formula": "ZrVSn", "space_group": "I4/mmm", "property": "plasma frequency and Fermi velocity", "method": {"name": "r²SCAN", "program": "The DFT code and BoltzTraP2 26.3.1", "known_error": "In our tests on 28 metals, its plasma frequencies missed the measured ones by 13% in the median and were mostly too high, most of all in the magnets Fe and FeSn, at 1.7 and 2.6 times the measured."}, "notes": ["BoltzTraP2 interpolated the bands from 278 irreducible k-points. The sums over the Fermi surface are at 300 K, without spin–orbit coupling. The plasma frequency is Drude's, unscreened. All electrons are taken to have one mean free path λ, which isn't calculated. Correlations that make electrons heavier are left out.", "These are the figures of the magnetic order that is given, and can change much with that order.", "The remaining notes are on the crystal's structure and ground state.", "r²SCAN's large moments on V made several metals' volumes over 5% too large in our tests."], "caution": "The crystal's structure or ground state is in some doubt; see the notes after the results.", "values": {"plasma_frequency_eV": 3.05, "rms_fermi_velocity_1e5_m_per_s": 4.5, "resistivity_times_mean_free_path_1e-16_ohm_m2": 24.7, "lowest_plasma_frequency_eV": 1.41, "highest_plasma_frequency_eV": 3.6, "resistivity_times_mean_free_path_along_best_axis_1e-16_ohm_m2": 18.1, "resistivity_times_mean_free_path_along_worst_axis_1e-16_ohm_m2": 92.9}, "structure": {"cell": {"a": 3.996, "c": 15.203}, "sites": [["Zr", "4e", 0, 0, 0.1749], ["V", "4c", 0, 0.5, 0], ["Sn", "4e", 0, 0, 0.3699]], "relaxed_in": "r²SCAN", "starting_structure": "a calculated one from the Alexandria database"}, "ground_state": {"method": "r²SCAN", "program": "dft", "energy_above_hull_meV_per_atom": 53, "magnetic_order": "antiferromagnetic"}, "notes_on_the_results": {"notes": ["The plasma frequency is 3.60 eV in the ab plane and 1.41 along c, with a root mean square of 3.05. On their own k-mesh, these sums have 0.36 states per eV and atom at the Fermi level.", "The resistivity times λ is 18.1 × 10⁻¹⁶ Ω m² in the ab plane and 92.9 along c, with a harmonic mean of 24.7.", "The remaining notes are on the crystal's structure and ground state.", "Only some starts reach its moments, and DFT often gives such a metal moments that the real one lacks, so this one's may not be real."]}, "run_times": {"this_property": ["r²SCAN single point with band energies, 3 runs (6 atoms, 784 k-points, spin-polarised): from 20 s (bands at 278 k-points) to 25 s (bands at 320 k-points) on 16 vCPUs (Intel Xeon), summing to 66 s.", "BoltzTraP2, band interpolation and Boltzmann transport, 2 runs (6 atoms, 10 bands): 4 s (110 irreducible k-points) and 5 s (278 irreducible k-points) on 4 vCPUs (Intel Xeon).", "Together these used 18 vCPU-minutes."]}}